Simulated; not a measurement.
{"formula": "Li4OsO5", "space_group": "I4/m", "property": "electric field gradients and quadrupole couplings", "method": {"name": "r²SCAN", "program": "dft", "known_error": "These runs use the DFT code's usual PAW data, as the ground state did."}, "notes": ["The gradients are for atoms at rest. Vzz is the tensor's principal value of largest size. A coupling is the size of eQVzz/h, for the isotope's tabulated quadrupole moment Q (Stone, IAEA, INDC(NDS)-0833, 2021). A site's number counts its element's sites in the structure's order.", "Spin–orbit coupling is left out, which can move the gradients at and beside Os. In our tests it moved some heavy elements' by next to nothing, and Bi's in Bi₂Se₃ by over half.", "We haven't compared a gradient at Os with measurement, so the known error doesn't cover it.", "The gradients are those of the magnetic state, whose order, uneven filling of the orbitals or slight distortion can give a site a gradient or an asymmetry that the structure's symmetry forbids. Where it makes a site's atoms differ, the largest is given. An NQR line leaves out the hyperfine field of that order, which would split it.", "The gradient at Os depends on how its open d shell is filled, which spin–orbit coupling, left out here, can change. In our tests on four salts of Fe with nearly degenerate d orbitals, the splittings were mostly 1.6 to 3 times too large.", "The remaining notes are on the crystal's structure and ground state.", "The magnetic orders were compared without spin–orbit coupling, which is strong on Os, and can change which is lowest.", "r²SCAN can choose the wrong magnetic order, or give one to a crystal that really has none."], "caution": "Some of these results are doubtful; see the notes after them.", "structure": {"cell": {"a": 6.58, "c": 3.954}, "sites": [["Li", "8h", 0.1883, 0.3986, 0], ["Os", "2a", 0, 0, 0], ["O", "2b", 0, 0, 0.5], ["O", "8h", 0.0873, 0.7253, 0]], "relaxed_in": "r²SCAN", "starting_structure": "a calculated one, made by putting other elements into a structure from the Materials Project or the Crystallography Open Database and relaxing it with the learned potential PET-OMat"}, "values": {"sites": {"Li": {"Vzz_1e21_V_per_m2": -0.127, "asymmetry": 0.45, "isotope": "7Li", "quadrupole_coupling_size_MHz": 0.123, "highest_NQR_line_MHz": 0.063}, "Os": {"Vzz_1e21_V_per_m2": 13.7, "asymmetry": 0.0, "Vzz_axis": "along c (towards a neighbouring O)", "isotope": "189Os", "quadrupole_coupling_size_MHz": 284, "highest_NQR_line_MHz": 142}, "O1": {"Vzz_1e21_V_per_m2": 12.4, "asymmetry": 0.0, "isotope": "17O", "quadrupole_coupling_size_MHz": 7.7, "highest_NQR_line_MHz": 2.31}, "O2": {"Vzz_1e21_V_per_m2": -4.41, "asymmetry": 0.85, "isotope": "17O", "quadrupole_coupling_size_MHz": 2.73, "highest_NQR_line_MHz": 0.739}}}, "ground_state": {"method": "r²SCAN", "program": "dft", "energy_above_hull_meV_per_atom": 17, "magnetic_order": "antiferromagnetic"}, "notes_on_the_results": {"notes": ["By Löwdin's projections in the DFT code, Os's d orbitals hold 5.66 electrons, and dxy + dx²−y² − (dxz + dyz)/2 − dz² is −0.31, with z along the axis of Vzz. These counts move charge from anions to cations, so they compare only between sites with like neighbours, and to about 0.03 electron. A positive imbalance makes Vzz more positive, but uneven p orbitals, which aren't counted, often outweigh it.", "Where the asymmetry is near 1, Vzz's sign and axis say little.", "The remaining notes are on the crystal's structure and ground state.", "The crystal lies 17 meV per atom above another structure of this formula, one from our own calculations in space group P-1.", "Without a U, the gap in r²SCAN of a compound with moments on an open d shell can be several times too narrow."]}, "run_times": {"this_property": ["r²SCAN single point with electric field gradients (20 atoms, 280 k-points, spin-polarised): 16 s on 16 vCPUs (Intel Xeon).", "r²SCAN single point (20 atoms, 280 k-points, spin-polarised): 48 s on 16 vCPUs (Intel Xeon).", "Together these used 17 vCPU-minutes."]}}